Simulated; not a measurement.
{"material": "amorphous SiO₂/largely crystalline HfO₂ with an oxide layer of 50% Ce and 50% Cs, at 3.6×10¹⁴ cations/cm²", "family": "thinner and thicker dipole layers between amorphous silica and largely crystalline hafnia", "design": {"dopant": "Ce", "codopant": "Cs", "share": 50, "cations": 4}, "added_cations_1e14_per_cm2": {"Ce": 1.81, "Cs": 1.81}, "method": "Learned potentials made this structure. NEP89 quenched the two films, and PET-MAD relaxed them, and then, with every mass set to 25 u, melted the middle of the stack at 5000 K, held it at 3200 K for 4.5 ps, cooled it to 1400 K in 9 ps and then to 100 K, and relaxed it. r²SCAN at 500 eV (PAW, Γ point, dipole correction) then relaxed it for up to 12 steps, towards 0.12 eV/Å. Atoms tagged 0 stayed where the potentials put them, and those tagged 2 moved as one body. The undoped stacks' and crystalline oxides' values were calculated beforehand in the DFT code, with the same PAW files. A threshold shift is the vacuum step of a blank, which is the same stack with a layer of HfO₂, less this stack's. The blank's layer has as many cations as this one. What HSE06 adds to the blank is taken from a blank with eight. No cell was tested for whether bonds still join the silica to the hafnia.", "check_against_measurements": "At this dose the method failed its check. With La, Al and Y, mean shifts from the blank were 0.165 V off, where predicting no shift gives 0.166, though the three came out in the measured order. From the stack with no layer, which wasn't the check's zero, they were 0.05 V off. The measured values were interpolated or scaled from other doses, and the other elements and quantities are unchecked at this one. No measured shift was compared for Ce. No measured shift was compared for Cs.", "limits": "There is no silicon channel, gate metal or fixed charge, and the layer was put at the interface by hand. The potentials have no explicit long-range electrostatics. PET-MAD's energies favour large dipoles more than r²SCAN's do, so it probably exaggerates differences between layers. The slab's free faces can set its gap. The melt's height is fixed by an assumed volume for each oxide, which the added thickness mostly repeats.", "note": "This is one small glass. Its step scatters from glass to glass by 0.6 to 1.2 V, depending on the layer, so only the mean of many is a prediction. A state's shares are as the DFT code divides it among the atoms, and another division would give other shares.", "zero_of_the_shifts": "The blank only adds HfO₂ to HfO₂, which should shift nothing, yet its vacuum step lies 0.21 ± 0.05 V from that of the stack with no layer, for an unknown cause. So the zero of these shifts is unsure by about that much, and those from the blank were mostly more negative than the measured ones.", "threshold_shift_of_all_cells_V": {"mean": -0.886, "standard_error": 0.075, "cells": 119, "mean_from_the_stack_with_no_layer": -0.658}, "r2SCAN": {"vacuum_step_hafnia_less_silica_eV": -0.658, "slab_gap_eV": 1.649, "highest_filled_state_shares": {"O": 0.95, "Si": 0.0, "Hf": 0.05, "Cs": 0.0, "Ce": 0.0}, "lowest_empty_state_shares": {"O": 0.04, "Si": 0.0, "Hf": 0.0, "Cs": 0.0, "Ce": 0.96}, "threshold_shift_V": -0.006, "largest_force_left_eV_per_angstrom": 0.1, "dopants": {"Ce": {"effective_coordination_number": 4.91, "oxygen_bond_angstrom": 2.194, "share_of_its_oxygens_on_Si": 0.27, "share_of_its_oxygens_on_Hf": 0.73}, "Cs": {"effective_coordination_number": 7.21, "oxygen_bond_angstrom": 3.076, "share_of_its_oxygens_on_Si": 0.6, "share_of_its_oxygens_on_Hf": 0.6}}, "Si_O_Si_bridges": 44, "oxygens_on_one_Si": 8, "O_O_bonds": 0}, "structure_from_the_learned_potentials": {"cell_angstrom": [10.5, 10.5, 28.0], "elements": "O Si Si O Si Si O O O O O O O O Si Si O Si O O Si O Si O O O O O O O O O Si Si Si Si O Si O O O O O O O O O Si Si Si O O Si O Si Si Si O O Si O Si O O O O O O O O Si O O O O Hf O Hf Hf O O Hf O O Hf O O O O O O O O O Hf O O O O Hf Hf O Hf Hf Hf O O Hf O Hf O O Hf Hf Hf O Hf O Hf Hf O Hf O O O O O O O O O O O O Hf O O Hf O O Hf Hf O O Cs Cs Ce O Ce O O O O", "tags": "001111010100100111101010100001111000001110011111100001000101111000001001212112212111211222221112121212211222212222211212111111122121111222211212111111111", "positions_angstrom": [[3.792, 8.636, 7.545], [7.759, 6.128, 5.812], [9.749, 2.078, 9.607], [8.24, 9.271, 11.526], [10.42, 8.639, 8.781], [2.177, 9.59, 10.749], [2.529, 9.743, 5.616], [4.23, 5.128, 9.757], [0.84, 8.974, 7.419], [9.968, 7.115, 8.994], [9.82, 1.981, 7.948], [0.315, 0.647, 5.928], [0.908, 8.906, 10.049], [5.934, 2.507, 5.522], [5.158, 8.145, 8.286], [8.299, 10.114, 10.157], [8.052, 2.688, 15.401], [3.226, 1.028, 8.914], [8.939, 9.347, 8.836], [5.305, 6.587, 7.904], [1.795, 2.019, 11.115], [7.894, 6.068, 7.423], [4.949, 5.199, 11.209], [7.062, 10.428, 5.476], [6.241, 2.992, 9.53], [6.581, 5.103, 5.364], [7.075, 1.338, 7.674], [5.059, 8.904, 5.239], [7.426, 7.683, 5.403], [3.103, 8.63, 11.668], [5.583, 9.101, 12.554], [6.826, 0.377, 9.93], [7.414, 3.941, 10.153], [0.003, 4.905, 5.951], [1.467, 10.311, 6.701], [2.9, 5.617, 5.745], [6.392, 8.9, 7.544], [5.436, 4.038, 5.829], [4.176, 4.176, 12.16], [4.871, 6.669, 11.85], [8.565, 2.859, 10.398], [0.161, 3.307, 5.798], [8.515, 2.015, 5.625], [6.532, 4.758, 11.253], [1.641, 0.435, 11.521], [0.593, 2.673, 10.27], [3.012, 2.162, 10.049], [9.34, 1.702, 15.334], [6.134, 1.49, 8.929], [7.073, 1.446, 6.055], [10.377, 5.223, 7.55], [4.625, 1.343, 8.253], [3.629, 8.592, 5.909], [8.373, 5.103, 9.563], [6.535, 8.962, 5.905], [9.963, 1.967, 6.328], [4.356, 5.309, 8.169], [2.068, 2.737, 12.521], [9.2, 5.596, 5.23], [2.963, 3.91, 13.19], [3.25, 10.125, 9.679], [4.725, 8.259, 11.498], [9.54, 0.654, 10.302], [1.372, 5.433, 5.277], [4.016, 4.548, 5.158], [2.956, 5.472, 7.371], [5.168, 4.098, 7.445], [2.117, 0.875, 7.774], [9.378, 1.308, 16.992], [3.246, 7.139, 5.337], [9.157, 5.873, 8.403], [5.168, 8.337, 9.896], [4.278, 7.465, 22.842], [2.108, 6.563, 16.947], [0.78, 10.279, 22.797], [6.02, 0.052, 18.683], [2.537, 4.047, 17.084], [0.78, 3.659, 21.307], [4.28, 8.911, 21.32], [9.53, 3.856, 17.361], [6.032, 5.074, 20.825], [2.448, 5.317, 18.751], [7.816, 6.493, 18.918], [7.784, 9.171, 19.113], [4.279, 3.658, 21.309], [0.711, 1.183, 18.797], [2.058, 5.21, 13.577], [6.031, 10.324, 20.835], [0.779, 5.024, 22.782], [7.777, 10.278, 22.796], [7.782, 5.025, 22.782], [2.53, 5.073, 20.826], [7.711, 3.969, 19.153], [6.222, 6.692, 17.082], [2.524, 0.056, 18.688], [7.777, 2.221, 22.838], [3.618, 3.58, 14.651], [7.777, 7.465, 22.841], [4.184, 6.654, 15.289], [6.028, 6.32, 22.412], [7.856, 7.94, 17.33], [4.277, 2.219, 22.84], [0.78, 8.912, 21.322], [0.758, 2.642, 17.376], [7.654, 2.709, 17.445], [2.53, 2.544, 21.025], [9.53, 7.798, 21.03], [7.779, 8.912, 21.321], [9.528, 10.324, 20.84], [6.069, 5.38, 18.687], [6.028, 7.798, 21.029], [2.528, 10.325, 20.838], [9.528, 6.319, 22.412], [9.528, 1.077, 22.421], [2.529, 6.32, 22.412], [0.776, 9.197, 19.231], [9.502, 5.331, 18.71], [0.779, 2.221, 22.837], [9.462, 0.056, 18.713], [6.028, 1.073, 22.419], [4.216, 6.392, 18.715], [0.689, 7.926, 17.644], [0.761, 6.484, 19.09], [4.275, 9.204, 19.099], [0.882, 3.907, 19.129], [6.141, 9.279, 17.095], [5.957, 3.991, 17.208], [9.528, 2.546, 21.027], [4.283, 10.277, 22.794], [7.76, 1.225, 18.91], [4.28, 5.024, 22.782], [9.586, 6.699, 17.125], [9.606, 9.199, 17.227], [5.928, 1.492, 17.156], [2.794, 5.348, 15.419], [9.53, 5.073, 20.825], [6.027, 2.545, 21.026], [7.778, 3.66, 21.308], [2.53, 7.799, 21.03], [4.264, 1.205, 19.017], [4.284, 2.631, 17.587], [2.529, 1.075, 22.42], [9.055, 0.469, 14.336], [0.779, 7.465, 22.841], [2.285, 0.232, 14.451], [6.747, 5.181, 14.448], [4.356, 7.903, 17.094], [7.804, 8.168, 15.09], [7.587, 9.462, 13.602], [4.198, 3.904, 19.172], [2.595, 1.514, 17.149], [0.341, 2.354, 15.339], [2.343, 9.202, 17.149]]}, "structure_after_r2SCAN": {"cell_angstrom": [10.5, 10.5, 28.0], "elements": "O Si Si O Si Si O O O O O O O O Si Si O Si O O Si O Si O O O O O O O O O Si Si Si Si O Si O O O O O O O O O Si Si Si O O Si O Si Si Si O O Si O Si O O O O O O O O Si O O O O Hf O Hf Hf O O Hf O O Hf O O O O O O O O O Hf O O O O Hf Hf O Hf Hf Hf O O Hf O Hf O O Hf Hf Hf O Hf O Hf Hf O Hf O O O O O O O O O O O O Hf O O Hf O O Hf Hf O O Cs Cs Ce O Ce O O O O", "tags": "001111010100100111101010100001111000001110011111100001000101111000001001212112212111211222221112121212211222212222211212111111122121111222211212111111111", "positions_angstrom": [[3.792, 8.636, 7.545], [7.759, 6.128, 5.812], [9.727, 2.054, 9.607], [8.119, 9.212, 11.44], [10.378, 8.652, 8.744], [2.126, 9.553, 10.704], [2.529, 9.743, 5.616], [4.206, 5.085, 9.754], [0.84, 8.974, 7.419], [9.945, 7.129, 8.982], [9.82, 1.981, 7.948], [0.315, 0.647, 5.928], [0.817, 8.946, 10.028], [5.934, 2.507, 5.522], [5.158, 8.145, 8.286], [8.241, 10.086, 10.103], [7.323, 2.856, 15.195], [3.23, 1.008, 8.915], [8.901, 9.363, 8.764], [5.305, 6.587, 7.904], [1.802, 1.973, 11.113], [7.894, 6.068, 7.423], [4.895, 5.145, 11.223], [7.062, 10.428, 5.476], [6.256, 2.996, 9.514], [6.581, 5.103, 5.364], [7.075, 1.338, 7.674], [5.059, 8.904, 5.239], [7.426, 7.683, 5.403], [2.966, 8.474, 11.557], [5.359, 9.149, 12.457], [6.779, 0.37, 9.915], [7.411, 3.945, 10.17], [0.003, 4.905, 5.951], [1.467, 10.311, 6.701], [2.9, 5.617, 5.745], [6.392, 8.9, 7.544], [5.436, 4.038, 5.829], [4.102, 4.183, 12.232], [4.827, 6.638, 11.824], [8.577, 2.875, 10.406], [0.161, 3.307, 5.798], [8.515, 2.015, 5.625], [6.482, 4.719, 11.264], [1.637, 0.391, 11.509], [0.597, 2.598, 10.257], [3.033, 2.124, 10.071], [8.684, 1.991, 15.158], [6.126, 1.498, 8.921], [7.073, 1.446, 6.055], [10.377, 5.223, 7.55], [4.625, 1.343, 8.253], [3.629, 8.592, 5.909], [8.356, 5.115, 9.569], [6.535, 8.962, 5.905], [9.963, 1.967, 6.328], [4.356, 5.309, 8.169], [2.045, 2.668, 12.533], [9.2, 5.596, 5.23], [2.795, 3.959, 13.174], [3.226, 10.094, 9.664], [4.594, 8.2, 11.434], [9.472, 0.632, 10.293], [1.372, 5.433, 5.277], [4.016, 4.548, 5.158], [2.956, 5.472, 7.371], [5.168, 4.098, 7.445], [2.117, 0.875, 7.774], [8.727, 1.552, 16.792], [3.246, 7.139, 5.337], [9.157, 5.873, 8.403], [5.132, 8.315, 9.882], [3.517, 7.72, 22.65], [1.325, 6.783, 16.674], [0.019, 10.534, 22.606], [5.267, 0.313, 18.492], [1.796, 4.286, 16.901], [0.019, 3.914, 21.116], [3.519, 9.166, 21.128], [8.762, 4.095, 17.176], [5.271, 5.329, 20.634], [1.704, 5.565, 18.559], [7.066, 6.735, 18.776], [7.039, 9.432, 18.942], [3.518, 3.913, 21.118], [-0.024, 1.445, 18.647], [1.773, 5.219, 13.29], [5.271, 10.579, 20.644], [0.018, 5.28, 22.59], [7.016, 10.533, 22.605], [7.021, 5.281, 22.591], [1.769, 5.328, 20.635], [6.96, 4.212, 18.964], [5.486, 6.944, 16.932], [1.783, 0.308, 18.504], [7.016, 2.476, 22.646], [3.23, 3.776, 14.735], [7.016, 7.72, 22.649], [3.501, 6.846, 15.128], [5.268, 6.576, 22.22], [7.11, 8.179, 17.222], [3.516, 2.474, 22.649], [0.019, 9.168, 21.131], [0.03, 2.898, 17.223], [6.908, 2.941, 17.253], [1.769, 2.799, 20.833], [8.769, 8.053, 20.839], [7.018, 9.167, 21.129], [8.767, 10.58, 20.649], [5.312, 5.615, 18.507], [5.268, 8.053, 20.838], [1.768, 10.58, 20.646], [8.768, 6.574, 22.221], [8.767, 1.332, 22.23], [1.768, 6.575, 22.22], [0.024, 9.447, 19.037], [8.746, 5.562, 18.532], [0.018, 2.476, 22.645], [8.744, 0.302, 18.531], [5.268, 1.328, 22.227], [3.443, 6.652, 18.498], [-0.056, 8.146, 17.465], [0.031, 6.736, 18.906], [3.53, 9.465, 18.898], [0.119, 4.166, 18.93], [5.405, 9.519, 16.925], [5.242, 4.234, 17.025], [8.767, 2.801, 20.835], [3.522, 10.532, 22.602], [7.033, 1.471, 18.686], [3.519, 5.279, 22.591], [8.826, 6.925, 16.965], [8.872, 9.437, 17.052], [5.184, 1.729, 16.949], [2.132, 5.541, 15.228], [8.769, 5.328, 20.633], [5.266, 2.8, 20.834], [7.017, 3.915, 21.116], [1.769, 8.054, 20.838], [3.513, 1.47, 18.794], [3.542, 2.885, 17.338], [1.768, 1.33, 22.228], [8.575, 0.725, 14.152], [0.018, 7.72, 22.65], [1.206, 0.302, 14.406], [6.303, 5.492, 14.43], [3.618, 8.163, 16.903], [7.226, 8.376, 15.006], [7.275, 9.582, 13.453], [3.453, 4.157, 18.955], [1.83, 1.742, 16.946], [-0.364, 2.73, 15.156], [1.604, 9.42, 16.983]]}, "run_times": ["melt and quench of 2 cells with the learned potential PET-MAD, 64 runs (153 atoms): 3,071 to 5,132 s each on 4 vCPUs (AMD EPYC, Intel Xeon).", "r²SCAN relaxation, 125 runs (153 atoms): 310 to 4,930 s each on 16 vCPUs (AMD EPYC, Intel Xeon).", "HSE06 single point, 4 runs (153 atoms): 398 to 984 s each on 16 vCPUs (AMD EPYC, Intel Xeon).", "r²SCAN relaxation, with no result as it passed its time limit: 21,604 s on 16 vCPUs (AMD EPYC)."]}